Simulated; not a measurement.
{"material": "KTaO₃/Ba₀.₅Sr₀.₅Zr₀.₅Sn₀.₅O₃ on PrScO₃(001)", "family": "junctions of perovskite oxides", "design": {"substrate": "PrScO3", "face": "001", "first": "KTaO3", "second": "Ba0.5Sr0.5Zr0.5Sn0.5O3"}, "junction": "KTaO₃/Ba₀.₅Sr₀.₅Zr₀.₅Sn₀.₅O₃ on PrScO₃(001)", "structure": "perovskite", "substrate": "PrScO₃", "face": "(001)", "method": {"program": "dft", "version": "0.2.0 for most permittivities and relaxations of superlattices", "settings": "PAW at 520 eV. Each layer is relaxed in r²SCAN as a strained bulk crystal. Its band edges are those of a dielectric-dependent hybrid, which is PBE0 with its share of exact exchange set once to the inverse of the layer's electronic permittivity in r²SCAN. r²SCAN adds the shifts from a finer k-mesh and from spin–orbit coupling. The potentials at the atoms of an r²SCAN superlattice line up the two layers, whose middles are held while the interfaces relax, and the barriers are the mean of its two interfaces'."}, "check_against_measurements": {"summary": "The barrier for holes was compared with five measured junctions (Schafranek et al., 2011; Treske et al., 2015; Baniecki et al., 2017; Kim et al., 2019; Hoffmann et al., 2026), which are too few for a verdict. Two of the five are photoemission values that their authors think 0.3 and 0.4 eV too small, and two more junctions were left out since laboratories disagree. Its mean error was 0.58 eV in a value, more than the measured values' mean size of 0.34 eV, and 0.43 eV in a change between two junctions, which beats predicting no change (0.73 eV) only through one of the five. Two barriers calculated as 1.1 eV were measured as 0.16 and 0.30 eV, and one calculated as −0.54 eV as 0.15 eV. HSE06, which hadn't been chosen beforehand, did better on the same five, with 0.37 eV in a value and 0.16 eV in a change. The barrier for electrons did worse than predicting no change, with a mean error of 1.2 eV on six junctions, whose values were derived from valence offsets and gaps, or from tunnelling fits that their authors call underestimates (Kim et al., 2017 and 2019; Cho et al., 2021). Alloys and the gaps are unchecked.", "properties": {"barrier for holes": {"bar": "missed, with too few cases, an error in a change of 0.43 eV, against a bar of 0.35 and 0.73 for predicting no change, and an error in a value of 0.58 eV, against a bar of 0.17", "least_change_taken_as_resolved": "0.75 eV"}}, "failed": {"barrier for electrons": "an error in a change of 0.83 eV, against a bar of 0.13 and 0.27 for predicting no change"}}, "warnings": "An alloy is one small ordered cell, the interfaces are undoped, and the atoms don't vibrate. Whether a layer could be grown, or would relax its strain, separate or take another structure, is untested. Each bulk layer keeps a centre of inversion, so a ferroelectric is calculated unpolarised. The superlattice's free planes can polarise. In five junctions with a titanate, barring their moves in the plane changed the r²SCAN line-up by up to 0.05 eV. Relaxed in the DFT code's r²SCAN, eleven alloys' lattice constants lay from 0.1% below to 0.8% above the interpolated ones, so an alloy's strains can be out by that much. Two B cations in equal amounts are in rock-salt order, whose gap may be far from a random alloy's. The layers share an AO plane at one interface and a BO₂ plane at the other, and the barriers are the mean of the two. Those planes leave no charge even where the cations' valences differ, so any electron gas is left out.", "definitions": "The barrier for electrons is the second layer's conduction edge less the first's, and that for holes is the first's valence edge less the second's. Of the four methods, the last is the result, and the only one that the check against measurements speaks of. The substrate only sets the lattice in the plane. Strain is positive under tension, against a lattice that in an alloy is interpolated linearly between calculated ones.", "barriers_from_the_first_layer_into_the_second_eV": {"r²SCAN": {"electrons": 2.289, "holes": 0.148}, "HSE06": {"electrons": 2.327, "holes": 0.22}, "dielectric-dependent hybrid": {"electrons": 2.443, "holes": 0.461}, "that hybrid with spin–orbit coupling": {"electrons": 2.587, "holes": 0.459}}, "calculated_alignment": "straddling (type I)", "layers": [{"material": "KTaO₃", "is_an_ordered_model_of_an_alloy": false, "strains_along_the_cell_vectors_in_the_plane_percent": [1.15, 1.15], "principal_strains_in_the_plane_percent": [1.15, 1.15], "strain_along_the_growth_percent": -0.4, "mean_bonds_A": {"Ta–O": 2.008}, "mean_B_O_B_angles_degrees": {"in the plane": 180.0, "across the plane": 180.0}, "electronic_permittivity_r2scan": 4.95, "share_of_exact_exchange": 0.202, "orbitals_of_the_edges_r2scan": {"valence": {"O 2p": 1.0}, "conduction": {"Ta 5d": 1.0}}, "gap_eV": {"r²SCAN": 2.543, "HSE06": 3.49, "dielectric-dependent hybrid": 3.816, "that hybrid with spin–orbit coupling": 3.677}, "structure_before_relaxing_A": {"symbols": ["O", "O", "O", "O", "O", "O", "O", "O", "O", "O", "O", "O", "Ta", "Ta", "Ta", "Ta", "K", "K", "K", "K"], "cell": [[5.708, 0.0, 0.0], [0.0, 5.708, 0.0], [0.0, 0.0, 7.925352]], "positions": [[1.2843, 1.5697, -0.198144], [4.1383, 1.2843, 0.198144], [1.5697, 4.4237, -0.198144], [4.4237, 4.1383, 0.198144], [0.285385, 0.0, 1.981338], [2.568615, 2.854, 1.981338], [1.2843, 1.5697, 4.16082], [4.1383, 1.2843, 3.764532], [1.5697, 4.4237, 4.16082], [4.4237, 4.1383, 3.764532], [-0.285385, 0.0, 5.944014], [3.139385, 2.854, 5.944014], [0.0, 0.0, 0.0], [2.854, 2.854, 0.0], [0.0, 0.0, 3.962676], [2.854, 2.854, 3.962676], [2.854, 0.0, 1.981338], [0.0, 2.854, 1.981338], [2.854, 0.0, 5.944014], [0.0, 2.854, 5.944014]]}, "structure_after_relaxing_A": {"symbols": ["O", "O", "O", "O", "O", "O", "O", "O", "O", "O", "O", "O", "Ta", "Ta", "Ta", "Ta", "K", "K", "K", "K"], "cell": [[5.708, 0.0, 0.0], [0.0, 5.708, 0.0], [0.0, 0.0, 7.948226]], "positions": [[1.426995, 1.426994, 7.948016], [4.280995, 1.427006, 0.00021], [1.427005, 4.280994, 7.948016], [4.281005, 4.281006, 0.00021], [0.000312, 1.4e-05, 1.987057], [2.853688, 2.854014, 1.987057], [1.426995, 1.426994, 3.974323], [4.280995, 1.427006, 3.973903], [1.427005, 4.280994, 3.974323], [4.281005, 4.281006, 3.973903], [5.707688, -1.4e-05, 5.96117], [2.854312, 2.853986, 5.96117], [-0.0, -0.0, 0.0], [2.854, 2.854, 0.0], [-0.0, -0.0, 3.974113], [2.854, 2.854, 3.974113], [2.854032, -8.9e-05, 1.987057], [-3.2e-05, 2.853911, 1.987057], [2.853968, 8.9e-05, 5.96117], [3.2e-05, 2.854089, 5.96117]]}}, {"material": "Ba₀.₅Sr₀.₅Zr₀.₅Sn₀.₅O₃", "is_an_ordered_model_of_an_alloy": true, "strains_along_the_cell_vectors_in_the_plane_percent": [-2.11, -2.11], "principal_strains_in_the_plane_percent": [-2.11, -2.11], "strain_along_the_growth_percent": 2.0, "mean_bonds_A": {"Zr–O": 2.077, "Sn–O": 2.051}, "mean_B_O_B_angles_degrees": {"in the plane": 161.6, "across the plane": 180.0}, "electronic_permittivity_r2scan": 4.14, "share_of_exact_exchange": 0.242, "orbitals_of_the_edges_r2scan": {"valence": {"O 2p": 0.995}, "conduction": {"O 2s": 0.138, "O 2p": 0.104, "Zr 5s": 0.013, "Zr 4d": 0.401, "Sn 5s": 0.34}}, "gap_eV": {"r²SCAN": 4.98, "HSE06": 6.037, "dielectric-dependent hybrid": 6.721, "that hybrid with spin–orbit coupling": 6.722}, "structure_before_relaxing_A": {"symbols": ["O", "O", "O", "O", "O", "O", "O", "O", "O", "O", "O", "O", "Zr", "Sn", "Sn", "Zr", "Ba", "Sr", "Ba", "Sr"], "cell": [[5.708, 0.0, 0.0], [0.0, 5.708, 0.0], [0.0, 0.0, 8.352159]], "positions": [[1.2843, 1.5697, -0.208811], [4.1383, 1.2843, 0.208811], [1.5697, 4.4237, -0.208811], [4.4237, 4.1383, 0.208811], [0.28539, 0.0, 2.08804], [2.56861, 2.854, 2.08804], [1.5697, 1.2843, 4.384891], [4.4237, 1.5697, 3.967269], [1.2843, 4.1383, 4.384891], [4.1383, 4.4237, 3.967269], [-0.28539, 0.0, 6.26412], [3.13939, 2.854, 6.26412], [0.0, 0.0, 0.0], [2.854, 2.854, 0.0], [0.0, 0.0, 4.17608], [2.854, 2.854, 4.17608], [2.854, 0.0, 2.08804], [0.0, 2.854, 2.08804], [2.854, 0.0, 6.26412], [0.0, 2.854, 6.26412]]}, "structure_after_relaxing_A": {"symbols": ["O", "O", "O", "O", "O", "O", "O", "O", "O", "O", "O", "O", "Zr", "Sn", "Sn", "Zr", "Ba", "Sr", "Ba", "Sr"], "cell": [[5.708, 0.0, 0.0], [0.0, 5.708, 0.0], [0.000107, 4e-05, 8.411116]], "positions": [[1.186712, 1.691482, 8.411156], [4.061599, 1.227354, -0.000113], [1.646507, 4.480686, 8.411229], [4.521395, 4.016558, -4e-05], [9e-06, 6.2e-05, 2.111413], [2.854049, 2.853817, 2.094146], [1.626511, 1.207795, 4.205491], [4.545331, 1.667252, 4.205755], [1.162775, 4.040788, 4.205361], [4.081596, 4.500245, 4.205625], [5.708098, -2.2e-05, 6.299703], [2.854057, 2.854223, 6.31697], [0.0, -0.0, -0.0], [2.854, 2.854, -0.0], [5.3e-05, 2e-05, 4.205558], [2.854053, 2.85402, 4.205558], [2.854289, -0.000329, 2.102835], [-0.000142, 2.854133, 2.102896], [2.853817, 0.000369, 6.308281], [0.000249, 2.853907, 6.30822]]}}], "superlattice": {"thicknesses_A": {"Ba₀.₅Sr₀.₅Zr₀.₅Sn₀.₅O₃": 23.1, "KTaO₃": 25.8}, "atoms_held": [1, 3, 6, 8, 11, 14, 17, 20, 23, 26, 29, 31, 34, 36, 39, 42, 45, 48, 51, 53, 56, 59, 63, 66, 70, 73, 76, 79, 82, 85, 89, 92, 95, 98, 102, 105, 108, 111, 115, 118], "structure_before_relaxing_A": {"symbols": ["O", "O", "O", "O", "O", "O", "O", "O", "O", "O", "O", "O", "O", "O", "O", "O", "O", "O", "O", "O", "O", "O", "O", "O", "O", "O", "O", "O", "O", "O", "O", "O", "O", "Zr", "Zr", "Zr", "Sn", "Sn", "Sn", "Sn", "Sn", "Zr", "Zr", "Zr", "Ba", "Ba", "Ba", "Sr", "Sr", "Sr", "Ba", "Ba", "Sr", "Sr", "Sr", "O", "O", "O", "O", "O", "O", "O", "O", "O", "O", "O", "O", "O", "O", "O", "O", "O", "O", "O", "O", "O", "O", "O", "O", "O", "O", "O", "O", "O", "O", "O", "O", "O", "O", "O", "O", "O", "O", "O", "Ta", "Ta", "Ta", "Ta", "Ta", "Ta", "Ta", "Ta", "Ta", "Ta", "Ta", "Ta", "Ta", "K", "K", "K", "K", "K", "K", "K", "K", "K", "K", "K", "K", "K"], "cell": [[5.708, 0.0, 0.0], [0.0, 5.708, 0.0], [0.000294, 0.00011, 48.962304]], "positions": [[1.186605, 1.691442, 4e-05], [1.186712, 1.691482, 8.411156], [1.186819, 1.691522, 16.822272], [4.061706, 1.227394, 8.411003], [4.061813, 1.227434, 16.822119], [1.6464, 4.480646, 0.000113], [1.646507, 4.480686, 8.411229], [1.646614, 4.480726, 16.822345], [4.521502, 4.016598, 8.411076], [4.521609, 4.016638, 16.822192], [5.708009, 6.2e-05, 2.111413], [0.000116, 0.000102, 10.522529], [0.000223, 0.000142, 18.933645], [2.854049, 2.853817, 2.094146], [2.854156, 2.853857, 10.505262], [2.854263, 2.853897, 18.916378], [1.626511, 1.207795, 4.205491], [1.626618, 1.207835, 12.616607], [1.626725, 1.207875, 21.027723], [4.545331, 1.667252, 4.205755], [4.545438, 1.667292, 12.616871], [4.545545, 1.667332, 21.027987], [1.162775, 4.040788, 4.205361], [1.162882, 4.040828, 12.616477], [1.162989, 4.040868, 21.027593], [4.081596, 4.500245, 4.205625], [4.081703, 4.500285, 12.616741], [4.08181, 4.500325, 21.027857], [9.8e-05, 5.707978, 6.299703], [0.000205, 5.708018, 14.710819], [2.854057, 2.854223, 6.31697], [2.854164, 2.854263, 14.728086], [2.854271, 2.854303, 23.139202], [0.0, 0.0, -0.0], [0.000107, 4e-05, 8.411116], [0.000214, 8e-05, 16.822232], [2.854107, 2.85404, 8.411116], [2.854214, 2.85408, 16.822232], [5.3e-05, 2e-05, 4.205558], [0.00016, 6e-05, 12.616674], [0.000267, 0.0001, 21.02779], [2.854053, 2.85402, 4.205558], [2.85416, 2.85406, 12.616674], [2.854267, 2.8541, 21.02779], [2.854289, 5.707671, 2.102835], [2.854396, 5.707711, 10.513951], [2.854503, 5.707751, 18.925067], [5.707858, 2.854133, 2.102896], [5.707965, 2.854173, 10.514012], [5.708072, 2.854213, 18.925128], [2.853817, 0.000369, 6.308281], [2.853924, 0.000409, 14.719397], [0.000249, 2.853907, 6.30822], [0.000356, 2.853947, 14.719336], [0.000463, 2.853987, 23.130452], [1.427289, 1.427104, 25.117415], [1.427289, 1.427104, 33.065641], [1.427289, 1.427104, 41.013867], [4.281289, 1.427116, 25.117835], [4.281289, 1.427116, 33.066061], [4.281289, 1.427116, 41.014287], [4.280995, 1.427006, 0.00021], [1.427299, 4.281104, 25.117415], [1.427299, 4.281104, 33.065641], [1.427299, 4.281104, 41.013867], [4.281299, 4.281116, 25.117835], [4.281299, 4.281116, 33.066061], [4.281299, 4.281116, 41.014287], [4.281005, 4.281006, 0.00021], [0.000606, 0.000124, 27.104682], [0.000606, 0.000124, 35.052908], [0.000606, 0.000124, 43.001134], [2.853982, 2.854124, 27.104682], [2.853982, 2.854124, 35.052908], [2.853982, 2.854124, 43.001134], [1.427289, 1.427104, 29.091948], [1.427289, 1.427104, 37.040174], [1.427289, 1.427104, 44.9884], [4.281289, 1.427116, 29.091528], [4.281289, 1.427116, 37.039754], [4.281289, 1.427116, 44.98798], [1.427299, 4.281104, 29.091948], [1.427299, 4.281104, 37.040174], [1.427299, 4.281104, 44.9884], [4.281299, 4.281116, 29.091528], [4.281299, 4.281116, 37.039754], [4.281299, 4.281116, 44.98798], [5.707982, 9.6e-05, 23.130569], [5.707982, 9.6e-05, 31.078795], [5.707982, 9.6e-05, 39.027021], [5.707982, 5.708096, 46.975247], [2.854606, 2.854096, 31.078795], [2.854606, 2.854096, 39.027021], [2.854606, 2.854096, 46.975247], [0.000294, 0.00011, 25.117625], [0.000294, 0.00011, 33.065851], [0.000294, 0.00011, 41.014077], [2.854294, 2.85411, 25.117625], [2.854294, 2.85411, 33.065851], [2.854294, 2.85411, 41.014077], [2.854, 2.854, -0.0], [0.000294, 0.00011, 29.091738], [0.000294, 0.00011, 37.039964], [0.000294, 0.00011, 44.98819], [2.854294, 2.85411, 29.091738], [2.854294, 2.85411, 37.039964], [2.854294, 2.85411, 44.98819], [2.854326, 5.708021, 27.104682], [2.854326, 5.708021, 35.052908], [2.854326, 5.708021, 43.001134], [0.000262, 2.854021, 27.104682], [0.000262, 2.854021, 35.052908], [0.000262, 2.854021, 43.001134], [2.854262, 0.000199, 23.130569], [2.854262, 0.000199, 31.078795], [2.854262, 0.000199, 39.027021], [2.854262, 0.000199, 46.975247], [0.000326, 2.854199, 31.078795], [0.000326, 2.854199, 39.027021], [0.000326, 2.854199, 46.975247]]}, "structure_after_relaxing_A": {"symbols": ["O", "O", "O", "O", "O", "O", "O", "O", "O", "O", "O", "O", "O", "O", "O", "O", "O", "O", "O", "O", "O", "O", "O", "O", "O", "O", "O", "O", "O", "O", "O", "O", "O", "Zr", "Zr", "Zr", "Sn", "Sn", "Sn", "Sn", "Sn", "Zr", "Zr", "Zr", "Ba", "Ba", "Ba", "Sr", "Sr", "Sr", "Ba", "Ba", "Sr", "Sr", "Sr", "O", "O", "O", "O", "O", "O", "O", "O", "O", "O", "O", "O", "O", "O", "O", "O", "O", "O", "O", "O", "O", "O", "O", "O", "O", "O", "O", "O", "O", "O", "O", "O", "O", "O", "O", "O", "O", "O", "O", "Ta", "Ta", "Ta", "Ta", "Ta", "Ta", "Ta", "Ta", "Ta", "Ta", "Ta", "Ta", "Ta", "K", "K", "K", "K", "K", "K", "K", "K", "K", "K", "K", "K", "K"], "cell": [[5.708, 0.0, 0.0], [0.0, 5.708, 0.0], [0.000294, 0.00011, 48.962304]], "positions": [[1.399537, 1.535419, 0.155066], [1.186712, 1.691482, 8.411156], [1.183047, 1.698183, 16.821042], [4.061706, 1.227394, 8.411003], [4.053637, 1.218836, 16.826989], [1.508999, 4.287136, 0.130774], [1.646507, 4.480686, 8.411229], [1.655881, 4.487923, 16.837145], [4.521502, 4.016598, 8.411076], [4.528414, 4.010842, 16.823785], [5.708399, 0.004804, 2.137454], [0.000116, 0.000102, 10.522529], [-0.002027, 0.013531, 18.93449], [2.854299, 2.860022, 2.081942], [2.854156, 2.853857, 10.505262], [2.865454, 2.847388, 18.919252], [1.623003, 1.215783, 4.215369], [1.626618, 1.207835, 12.616607], [1.567111, 1.271701, 21.035893], [4.540166, 1.667003, 4.209583], [4.545438, 1.667292, 12.616871], [4.522327, 1.6399, 21.048904], [1.167514, 4.043555, 4.210239], [1.162882, 4.040828, 12.616477], [1.197378, 4.073927, 21.014427], [4.083233, 4.496784, 4.215082], [4.081703, 4.500285, 12.616741], [4.150028, 4.435841, 21.029689], [-0.000575, 5.711352, 6.302284], [0.000205, 5.708018, 14.710819], [2.855067, 2.854424, 6.320712], [2.854164, 2.854263, 14.728086], [2.810189, 2.86029, 23.17069], [0.002257, -0.003173, 0.031764], [0.000107, 4e-05, 8.411116], [0.000638, 0.001342, 16.8282], [2.854107, 2.85404, 8.411116], [2.856073, 2.853808, 16.823161], [4e-06, 8e-06, 4.214337], [0.00016, 6e-05, 12.616674], [0.003285, 0.001246, 21.030253], [2.854611, 2.855129, 4.216735], [2.85416, 2.85406, 12.616674], [2.861901, 2.854622, 21.014327], [2.855377, 5.708225, 2.107933], [2.854396, 5.707711, 10.513951], [2.854822, 5.707306, 18.959174], [5.708977, 2.852267, 2.108925], [5.707965, 2.854173, 10.514012], [5.710454, 2.852551, 18.937876], [2.853176, 0.000484, 6.312862], [2.853924, 0.000409, 14.719397], [0.000416, 2.850639, 6.311954], [0.000356, 2.853947, 14.719336], [0.051217, 2.852291, 23.019351], [1.38697, 1.449015, 25.088625], [1.427289, 1.427104, 33.065641], [1.436514, 1.4492, 41.009608], [4.282393, 1.444197, 25.080873], [4.281289, 1.427116, 33.066061], [4.271729, 1.449137, 41.010453], [4.197525, 1.426014, 0.134089], [1.403657, 4.273989, 25.098697], [1.427299, 4.281104, 33.065641], [1.420673, 4.300204, 41.012464], [4.297579, 4.248888, 25.083484], [4.281299, 4.281116, 33.066061], [4.287771, 4.300176, 41.013345], [4.306959, 4.179727, 0.148968], [-0.018817, 0.001092, 27.096617], [0.000606, 0.000124, 35.052908], [0.000951, 0.028462, 42.98676], [2.834866, 2.852178, 27.103832], [2.853982, 2.854124, 35.052908], [2.853853, 2.87267, 43.001722], [1.409891, 1.416692, 29.087325], [1.427289, 1.427104, 37.040174], [1.442261, 1.448072, 44.981054], [4.263448, 1.435533, 29.087419], [4.281289, 1.427116, 37.039754], [4.268737, 1.45063, 44.980955], [1.409572, 4.290684, 29.086743], [1.427299, 4.281104, 37.040174], [1.42116, 4.293395, 44.980869], [4.263119, 4.272252, 29.086338], [4.281299, 4.281116, 37.039754], [4.283773, 4.296107, 44.980775], [5.709045, -0.009966, 23.156776], [5.696141, -0.000104, 31.074953], [5.707982, 9.6e-05, 39.027021], [5.708869, 5.732899, 46.923425], [2.842133, 2.854147, 31.076518], [2.854606, 2.854096, 39.027021], [2.853329, 2.863397, 47.000102], [0.080142, -0.001468, 25.096582], [0.000294, 0.00011, 33.065851], [0.000187, -0.093243, 41.01832], [2.932705, 2.853264, 25.102863], [2.854294, 2.85411, 33.065851], [2.854063, 2.761873, 41.009158], [2.855025, 2.851538, 0.01112], [0.10138, -7.4e-05, 29.08664], [0.000294, 0.00011, 37.039964], [0.000667, -0.099527, 44.989352], [2.955602, 2.853724, 29.088352], [2.854294, 2.85411, 37.039964], [2.854152, 2.759201, 44.971971], [2.903043, 5.707367, 27.103269], [2.854326, 5.708021, 35.052908], [2.85468, 5.6616, 42.993673], [0.04723, 2.853754, 27.115707], [0.000262, 2.854021, 35.052908], [-0.00019, 2.805138, 42.994779], [2.882927, 0.002915, 23.069917], [2.881214, -8.2e-05, 31.084071], [2.854262, 0.000199, 39.027021], [2.855845, -0.027883, 46.967221], [0.026708, 2.854027, 31.0828], [0.000326, 2.854199, 39.027021], [-0.001343, 2.824537, 46.975666]]}}, "run_times": ["r²SCAN relaxation of a strained layer in the DFT code, 4 runs (20 atoms): 16 to 93 s each on 16 vCPUs (AMD EPYC, Intel Xeon).", "r²SCAN bands and permittivity of a strained layer in the DFT code, 2 runs (20 atoms): 43 to 152 s each on 16 vCPUs (AMD EPYC).", "r²SCAN, HSE06, dielectric-dependent hybrid and spin–orbit levels of a strained layer in the DFT code, 2 runs (20 atoms): 104 to 509 s each on 16 vCPUs (AMD EPYC, Intel Xeon).", "r²SCAN relaxation of the superlattice (120 atoms): 522 s on 16 vCPUs (Intel Xeon)."]}